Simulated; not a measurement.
{"formula": "Sc6Zn5", "space_group": "Immm", "property": "Bader charges", "method": {"name": "r²SCAN, with Bader's analysis of the density", "program": "our DFT code", "known_error": "In our tests on over 100 crystals, our DFT code's and VASP's mean charges of an element differed by 0.01 e in the median, and by about 0.3 e at most, in perchlorates, where our DFT code's match a calculation with all the electrons."}, "notes": ["Sites are numbered by element in the order of the structure's list, and are given only where an element's atoms differ by 0.05 e or more.", "A Bader charge is not an oxidation state: in a salt it's usually smaller, and in an alloy it also counts how the atoms share the space.", "Our own script averages the atoms' charges, and gives any maximum of the density on a bond between two like atoms of a non-metal or metalloid to those atoms.", "Electrons between the atoms, as in an electride, count as an atom's unless the density has a maximum there."], "structure": {"cell": {"a": 4.608, "b": 6.761, "c": 13.848}, "sites": [["Sc", "4g", 0, 0.2593, 0], ["Sc", "8l", 0, 0.2426, 0.3396], ["Zn", "2b", 0, 0.5, 0.5], ["Zn", "4i", 0, 0, 0.1698], ["Zn", "4j", 0.5, 0, 0.3245]], "relaxed_in": "r²SCAN", "starting_structure": "a calculated one from the Alexandria database"}, "values": {"mean_charges_e": {"Sc": 1.39, "Zn": -1.66}, "charges_of_unlike_sites_e": {"Sc1": 1.34, "Sc2": 1.41, "Zn1": -1.98, "Zn2": -1.29, "Zn3": -1.87}, "mean_basin_volumes_Å3": {"Sc": 13.5, "Zn": 27.0}}, "ground_state": {"method": "r²SCAN", "program": "our DFT code", "energy_above_hull_meV_per_atom": 92, "magnetic_order": "none"}, "run_times": {"this_property": ["Our DFT code, r²SCAN single point with Bader charges (11 atoms, 432 k-points): 40 s on 4 vCPUs (AMD EPYC)."]}}